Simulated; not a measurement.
{"formula": "Ba3MgAg3", "space_group": "C2/m", "property": "Bader charges", "method": {"name": "r²SCAN, with Bader's analysis of the density", "program": "our DFT code", "known_error": "In our tests on over 100 crystals, our DFT code's and VASP's mean charges of an element differed by 0.01 e in the median, and by about 0.3 e at most, in perchlorates, where our DFT code's match a calculation with all the electrons."}, "notes": ["Sites are numbered by element in the order of the structure's list, and are given only where an element's atoms differ by 0.05 e or more.", "A Bader charge is not an oxidation state: in a salt it's usually smaller, and in an alloy it also counts how the atoms share the space.", "Our own script averages the atoms' charges, and gives any maximum of the density on a bond between two like atoms of a non-metal or metalloid to those atoms.", "Electrons between the atoms, as in an electride, count as an atom's unless the density has a maximum there."], "structure": {"cell": {"a": 13.144, "b": 4.722, "c": 16.591, "beta": 110.69}, "sites": [["Ba", "4i", 0.0219, 0, 0.3808], ["Ba", "4i", 0.1004, 0, 0.9223], ["Ba", "4i", 0.241, 0, 0.2355], ["Mg", "4i", 0.2537, 0, 0.5795], ["Ag", "4i", 0.377, 0, 0.4607], ["Ag", "4i", 0.4009, 0, 0.9215], ["Ag", "4i", 0.4488, 0, 0.7627]], "relaxed_in": "r²SCAN", "starting_structure": "a calculated one from the Alexandria database"}, "values": {"mean_charges_e": {"Ba": 1.08, "Mg": 0.94, "Ag": -1.4}, "charges_of_unlike_sites_e": {"Ag1": -1.71, "Ag2": -1.11, "Ag3": -1.37}, "mean_basin_volumes_Å3": {"Ba": 34.1, "Mg": 15.3, "Ag": 41.0}}, "ground_state": {"method": "r²SCAN", "program": "our DFT code", "energy_above_hull_meV_per_atom": 16, "magnetic_order": "none"}, "run_times": {"this_property": ["Our DFT code, r²SCAN single point with Bader charges (14 atoms, 225 k-points): 24 s on 16 vCPUs (AMD EPYC)."]}}